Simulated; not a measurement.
{"series": "Loss of H from AlHₙI₃₋ₙ as a radical, in the gas", "what_changes": "the number of H ligands, n", "about": "These values are gathered from the members' own records, and the series may have further members that aren't given here. A pair of members is compared in the methods that have both. The methods disagree on it if two put it in opposite orders, each by more than any stated margin, and it's otherwise too close to tell if one is within that margin. Signs are counted likewise. A percentage is null where the mean size is within the margin. Agreement between methods doesn't show that they're right.", "quantities": [{"quantity": "the reaction's enthalpy at 298 K, in kJ/mol", "methods_and_checks": ["Single points, in Gaussian bases, on PBE0-D3(BJ) structures, with shared vibrational and spin–orbit terms. CCSD(T) is in a triple-zeta basis, with MP2's correction to quadruple zeta. A member may never have been made. The check that follows covers only the members that are marked as within it. On 36 measured main-group bond enthalpies (nearly all to H, halogens or alkyls, and none of them to Ga or In), ωB97M-V is off by a mean of 10 kJ/mol (3.1%), and passes the marks that were set beforehand."], "members": [{"member": "AlHI2", "ωB97M-V": 337.9, "PBE0-D3(BJ)": 313.5, "r²SCAN-D4": 316.7, "ωB97M(2)": 336.0, "CCSD(T)": 336.8}, {"member": "AlH2I", "ωB97M-V": 349.2, "PBE0-D3(BJ)": 323.6, "r²SCAN-D4": 326.8, "ωB97M(2)": 346.5, "CCSD(T)": 346.2}, {"member": "AlH3", "ωB97M-V": 359.7, "PBE0-D3(BJ)": 333.3, "r²SCAN-D4": 337.1, "ωB97M(2)": 356.1, "CCSD(T)": 354.6}], "agreement": {"margin": 4.0, "all methods": {"on_each_member's_sign": {"agree": 3, "disagree": 0}, "on_each_pair's_order": {"agree": 3, "disagree": 0}}, "PBE0-D3(BJ) against ωB97M-V": {"on_each_member's_sign": {"agree": 3, "disagree": 0}, "on_each_pair's_order": {"agree": 3, "disagree": 0}, "mean_difference": -25.5, "mean_absolute_difference_as_percent_of_the_mean_size": 7.3, "mean_absolute_difference_in_changes_between_members_as_percent_of_their_mean_size": 9.2}, "r²SCAN-D4 against ωB97M-V": {"on_each_member's_sign": {"agree": 3, "disagree": 0}, "on_each_pair's_order": {"agree": 3, "disagree": 0}, "mean_difference": -22.1, "mean_absolute_difference_as_percent_of_the_mean_size": 6.3, "mean_absolute_difference_in_changes_between_members_as_percent_of_their_mean_size": 6.4}, "ωB97M(2) against ωB97M-V": {"on_each_member's_sign": {"agree": 3, "disagree": 0}, "on_each_pair's_order": {"agree": 3, "disagree": 0}, "mean_difference": -2.73, "mean_absolute_difference_as_percent_of_the_mean_size": 0.8, "mean_absolute_difference_in_changes_between_members_as_percent_of_their_mean_size": 7.8}, "CCSD(T) against ωB97M-V": {"on_each_member's_sign": {"agree": 3, "disagree": 0}, "on_each_pair's_order": {"agree": 3, "disagree": 0}, "mean_difference": -3.07, "mean_absolute_difference_as_percent_of_the_mean_size": 0.9, "mean_absolute_difference_in_changes_between_members_as_percent_of_their_mean_size": 18.3}}}, {"quantity": "the length of the bond that breaks, in Å", "methods_and_checks": ["Relaxed in PBE0-D3(BJ), in the DFT code. On 33 measured gas-phase bond lengths, PBE0-D3(BJ) is off by a mean of 0.009 Å (0.5%), and passes the marks that were set beforehand."], "members": [{"member": "AlHI2", "PBE0-D3(BJ)": 1.568}, {"member": "AlH2I", "PBE0-D3(BJ)": 1.575}, {"member": "AlH3", "PBE0-D3(BJ)": 1.584}]}]}